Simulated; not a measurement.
{"material": "amorphous SiO₂/largely crystalline HfO₂ with an oxide layer of 75% Tm and 25% C", "family": "dipole layers between amorphous silica and largely crystalline hafnia", "design": {"dopant": "Tm", "codopant": "C", "share": 25}, "added_cations_1e14_per_cm2": {"C": 1.81, "Tm": 5.44}, "method": "Learned potentials made this structure. NEP89 quenched the two films, and PET-MAD relaxed them, and then, with every mass set to 25 u, melted the middle of the stack at 5000 K, held it at 3200 K for 4.5 ps, cooled it to 1400 K in 9 ps and then to 100 K, and relaxed it. r²SCAN in our DFT code at 500 eV (PAW, Γ point, dipole correction) then relaxed it for up to 12 steps, towards 0.12 eV/Å. Atoms tagged 0 stayed where the potentials put them, and those tagged 2 moved as one body. The undoped stacks' and crystalline oxides' values were calculated beforehand in our DFT code, with the same PAW files. A threshold shift is the vacuum step of a blank, which is the same stack with a layer of HfO₂, less this stack's. The learned potential is poor for open 4f shells, so it melted Lu in place of Tm, and only the DFT relaxation tells the two apart. There Tm is trivalent, with its 4f electrons held in the core, so their levels are left out of the gap. In trials with C alone, no chain of bonds joined the silica to the hafnia in 12 of 16 cells. The shift of such a cell is that of two separate faces with the oxide between them, and not of a bonded gate stack. About half of the carbon was free CO₂.", "check_against_measurements": "This method missed its check: for six elements, differences between mean shifts were 0.32 V off, where 0.25 was allowed and predicting no change gives 0.44. That supports a large change's direction, and not its size. The other quantities are unchecked. No measured shift was compared for C. No measured shift was compared for Tm.", "limits": "There is no silicon channel, gate metal or fixed charge, and the layer was put at the interface by hand. The potentials have no explicit long-range electrostatics. PET-MAD's energies favour large dipoles more than r²SCAN's do, so it probably exaggerates differences between layers. The slab's free faces can set its gap. The melt's height is fixed by an assumed volume for each oxide, which the added thickness mostly repeats.", "note": "This is one small glass. Its step scatters from glass to glass by 0.6 to 1.2 V, depending on the layer, so only the mean of many is a prediction. A state's shares are as our DFT code divides it among the atoms, and another division would give other shares.", "caution": "Some of these results are doubtful; see the notes after them.", "zero_of_the_shifts": "The blank only adds HfO₂ to HfO₂, which should shift nothing, yet its vacuum step lies 0.26 ± 0.05 V from that of the stack with no layer, for an unknown cause. So the zero of these shifts is unsure by about that much, and those from the blank were mostly more negative than the measured ones.", "threshold_shift_of_all_cells_V": {"mean": -0.318, "standard_error": 0.092, "cells": 124, "mean_from_the_stack_with_no_layer": -0.047}, "r2SCAN": {"vacuum_step_hafnia_less_silica_eV": 0.21, "slab_gap_eV": 3.708, "highest_filled_state_shares": {"O": 0.96, "Si": 0.0, "Hf": 0.04, "Tm": 0.0, "C": 0.0}, "lowest_empty_state_shares": {"O": 0.67, "Si": 0.13, "Hf": 0.03, "Tm": 0.17, "C": 0.01}, "threshold_shift_V": -2.068, "largest_force_left_eV_per_angstrom": 0.115, "dopants": {"C": {"effective_coordination_number": 2.87, "oxygen_bond_angstrom": 1.275, "share_of_its_oxygens_on_Si": 0.17, "share_of_its_oxygens_on_Hf": 0.5}, "Tm": {"effective_coordination_number": 4.97, "oxygen_bond_angstrom": 2.199, "share_of_its_oxygens_on_Si": 0.4, "share_of_its_oxygens_on_Hf": 0.45}}, "Si_O_Si_bridges": 43, "oxygens_on_one_Si": 11, "O_O_bonds": 0}, "structure_from_the_learned_potentials": {"cell_angstrom": [10.5, 10.5, 30.0], "elements": "O O Si O Si O O O O O Si Si O O O O O O O Si O O Si O O O O O Si O O O O Si O Si O Si O O Si O O O Si O O O Si O Si Si Si Si Si O O O O O O O O O Si Si Si Si O Si O Si Hf O O O Hf Hf O O O O O O Hf Hf O O O O O O O O O O O O O O O Hf Hf O O Hf Hf O O Hf Hf O O O Hf O O Hf Hf Hf O Hf O O O O O Hf O O Hf Hf O Hf O O O O Hf Hf O O Hf Hf O O Tm O C C O O O O O O Tm O O Tm Tm Tm O O Tm", "tags": "000100110111100000111011001101010000010101100100101111111100111110000000112212212121222121111221222222112111122221221122112121122211211112121112111111111111111111111", "positions_angstrom": [[3.497, 2.172, 6.525], [4.709, 10.22, 8.852], [0.591, 2.062, 8.887], [7.424, 2.538, 9.718], [2.102, 1.363, 6.535], [1.678, 7.81, 5.427], [0.578, 2.208, 10.492], [3.109, 3.798, 11.653], [9.574, 1.588, 8.543], [8.668, 0.332, 10.653], [6.964, 4.071, 10.043], [9.104, 5.364, 12.109], [5.651, 4.072, 11.026], [1.025, 2.388, 5.87], [9.637, 4.157, 6.618], [4.038, 8.484, 6.079], [7.383, 0.137, 8.494], [5.687, 0.768, 6.685], [4.999, 8.383, 10.85], [4.349, 4.844, 11.62], [9.98, 6.297, 10.763], [10.448, 8.305, 9.16], [4.641, 1.006, 9.87], [4.6, 5.508, 13.064], [1.365, 6.654, 7.808], [8.922, 6.267, 8.238], [8.245, 8.155, 10.239], [2.341, 7.944, 10.124], [2.509, 8.99, 6.185], [9.942, 9.209, 12.2], [2.26, 10.498, 5.66], [3.311, 1.356, 10.729], [4.19, 7.248, 8.456], [8.236, 1.189, 9.362], [9.948, 6.637, 5.892], [6.011, 10.142, 7.826], [7.526, 5.428, 6.198], [3.963, 7.481, 10.029], [5.747, 3.474, 6.6], [7.69, 9.199, 16.266], [4.978, 2.168, 7.139], [7.747, 5.491, 13.111], [8.169, 4.782, 10.793], [4.911, 2.234, 8.782], [9.001, 5.64, 6.746], [7.222, 9.274, 12.238], [5.216, 6.1, 6.56], [1.629, 1.094, 8.083], [0.236, 2.577, 12.023], [0.963, 3.523, 8.247], [5.656, 9.56, 11.868], [9.313, 7.154, 9.535], [7.447, 0.246, 15.898], [3.131, 2.244, 12.1], [8.566, 9.371, 11.332], [3.852, 6.019, 10.651], [0.523, 8.852, 15.586], [1.624, 1.959, 12.742], [6.573, 4.87, 8.653], [2.074, 9.091, 7.738], [5.983, 0.417, 15.291], [5.67, 0.484, 11.033], [9.71, 1.606, 12.836], [4.187, 1.98, 13.251], [8.634, 1.967, 14.014], [6.244, 4.941, 7.046], [4.938, 7.596, 7.088], [1.471, 7.997, 8.733], [6.199, 8.6, 7.36], [1.042, 6.544, 6.208], [1.518, 5.007, 5.925], [0.704, 3.779, 6.644], [9.878, 9.386, 20.459], [4.554, 10.144, 20.766], [6.43, 6.342, 22.758], [9.93, 3.819, 22.568], [8.069, 8.411, 18.065], [8.179, 5.227, 23.05], [8.175, 9.106, 24.504], [8.393, 0.093, 20.934], [6.429, 3.818, 22.566], [8.366, 2.92, 19.438], [2.929, 6.341, 22.759], [6.046, 1.775, 19.737], [4.679, 5.228, 23.05], [1.178, 10.479, 23.036], [8.182, 6.667, 24.57], [4.69, 3.461, 15.6], [9.928, 1.098, 22.75], [4.714, 8.991, 17.533], [7.74, 4.871, 15.857], [2.101, 8.504, 13.278], [2.82, 0.138, 15.183], [4.676, 9.107, 24.508], [4.679, 6.666, 24.573], [9.457, 2.834, 15.236], [6.426, 9.07, 22.554], [4.677, 3.853, 24.519], [9.929, 6.344, 22.748], [4.677, 1.411, 24.564], [9.929, 9.073, 22.552], [6.43, 7.816, 24.14], [7.942, 0.994, 19.166], [6.843, 6.964, 17.933], [2.929, 9.068, 22.554], [8.36, 3.773, 17.418], [5.086, 7.102, 16.953], [3.414, 7.544, 15.805], [1.164, 5.337, 20.712], [1.178, 5.227, 23.049], [9.929, 7.815, 24.135], [1.18, 3.853, 24.521], [1.178, 1.41, 24.567], [10.194, 4.063, 12.26], [2.929, 7.816, 24.141], [2.928, 1.094, 22.748], [4.122, 5.61, 17.889], [2.9, 9.095, 20.455], [9.929, 2.56, 24.148], [6.428, 2.56, 24.146], [9.302, 7.588, 19.763], [4.561, 3.583, 17.629], [8.177, 3.853, 24.522], [7.304, 2.723, 13.705], [2.927, 3.817, 22.565], [4.876, 4.896, 20.776], [2.876, 10.17, 18.765], [4.677, 10.478, 23.034], [1.174, 6.666, 24.57], [6.428, 1.094, 22.752], [6.58, 3.717, 20.378], [4.896, 0.162, 18.813], [8.178, 1.411, 24.568], [4.362, 1.408, 15.185], [1.161, 10.059, 20.883], [8.046, 5.094, 20.897], [9.402, 10.075, 18.631], [1.177, 9.106, 24.506], [9.773, 5.641, 20.082], [8.178, 10.481, 23.035], [9.499, 5.115, 18.258], [5.958, 6.784, 15.102], [3.121, 5.287, 19.884], [2.928, 2.56, 24.144], [9.544, 7.487, 16.586], [6.779, 9.81, 18.807], [0.719, 7.574, 12.085], [4.424, 1.519, 17.324], [0.163, 8.149, 16.612], [10.296, 2.179, 16.093], [6.406, 4.037, 18.291], [4.826, 9.42, 13.198], [9.896, 6.438, 13.247], [0.894, 8.122, 17.637], [8.513, 0.499, 14.685], [3.101, 3.547, 18.934], [6.2, 4.462, 14.247], [0.54, 1.281, 15.679], [7.688, 1.401, 17.078], [8.206, 6.707, 14.865], [1.04, 10.286, 14.008], [2.652, 9.246, 16.833], [3.038, 7.297, 19.771], [10.201, 2.604, 17.274], [4.066, 7.595, 13.86]]}, "structure_after_r2SCAN": {"cell_angstrom": [10.5, 10.5, 30.0], "elements": "O O Si O Si O O O O O Si Si O O O O O O O Si O O Si O O O O O Si O O O O Si O Si O Si O O Si O O O Si O O O Si O Si Si Si Si Si O O O O O O O O O Si Si Si Si O Si O Si Hf O O O Hf Hf O O O O O O Hf Hf O O O O O O O O O O O O O O O Hf Hf O O Hf Hf O O Hf Hf O O O Hf O O Hf Hf Hf O Hf O O O O O Hf O O Hf Hf O Hf O O O O Hf Hf O O Hf Hf O O Tm O C C O O O O O O Tm O O Tm Tm Tm O O Tm", "tags": "000100110111100000111011001101010000010101100100101111111100111110000000112212212121222121111221222222112111122221221122112121122211211112121112111111111111111111111", "positions_angstrom": [[3.497, 2.172, 6.525], [4.709, 10.22, 8.852], [0.591, 2.062, 8.887], [7.409, 2.522, 9.687], [2.102, 1.363, 6.535], [1.678, 7.81, 5.427], [0.642, 2.162, 10.478], [3.161, 3.729, 11.576], [9.574, 1.588, 8.543], [8.682, 0.31, 10.635], [7.001, 4.058, 10.024], [9.166, 5.294, 12.078], [5.702, 4.056, 11.016], [1.025, 2.388, 5.87], [9.637, 4.157, 6.618], [4.038, 8.484, 6.079], [7.383, 0.137, 8.494], [5.687, 0.768, 6.685], [4.984, 8.377, 10.896], [4.376, 4.797, 11.585], [9.992, 6.278, 10.728], [10.448, 8.305, 9.16], [4.653, 1.002, 9.857], [4.624, 5.405, 13.044], [1.365, 6.654, 7.808], [8.922, 6.267, 8.238], [8.226, 8.139, 10.204], [2.352, 7.924, 10.111], [2.509, 8.99, 6.185], [9.982, 9.117, 12.12], [2.26, 10.498, 5.66], [3.314, 1.277, 10.712], [4.19, 7.248, 8.456], [8.236, 1.189, 9.362], [9.948, 6.637, 5.892], [6.011, 10.142, 7.826], [7.526, 5.428, 6.198], [3.97, 7.473, 10.036], [5.747, 3.474, 6.6], [8.098, 8.788, 16.075], [4.978, 2.168, 7.139], [7.826, 5.322, 13.076], [8.246, 4.716, 10.742], [4.911, 2.234, 8.782], [9.001, 5.64, 6.746], [7.24, 9.257, 12.203], [5.216, 6.1, 6.56], [1.629, 1.094, 8.083], [0.312, 2.551, 12.004], [0.963, 3.523, 8.247], [5.69, 9.6, 11.848], [9.316, 7.155, 9.528], [7.769, -0.158, 15.782], [3.182, 2.187, 12.079], [8.593, 9.342, 11.304], [3.883, 6.005, 10.648], [0.758, 8.704, 15.587], [1.686, 1.933, 12.73], [6.573, 4.87, 8.653], [2.074, 9.091, 7.738], [6.283, -0.034, 15.226], [5.724, 0.501, 10.989], [9.73, 1.614, 12.734], [4.292, 1.893, 13.16], [8.72, 1.756, 13.986], [6.244, 4.941, 7.046], [4.938, 7.596, 7.088], [1.471, 7.997, 8.733], [6.199, 8.6, 7.36], [1.042, 6.544, 6.208], [1.518, 5.007, 5.925], [0.704, 3.779, 6.644], [10.203, 8.894, 20.327], [4.946, 9.624, 20.653], [6.757, 5.768, 22.612], [10.257, 3.245, 22.422], [8.385, 7.995, 17.946], [8.507, 4.653, 22.904], [8.503, 8.532, 24.358], [8.717, -0.407, 20.789], [6.757, 3.244, 22.42], [8.656, 2.506, 19.271], [3.257, 5.768, 22.614], [6.389, 1.322, 19.651], [5.006, 4.654, 22.904], [1.505, 9.905, 22.89], [8.51, 6.093, 24.424], [4.887, 3.1, 15.476], [10.256, 0.525, 22.604], [4.955, 8.622, 17.514], [7.829, 4.578, 15.75], [2.248, 8.362, 13.197], [3.059, -0.055, 15.11], [5.004, 8.533, 24.362], [5.007, 6.092, 24.427], [9.536, 2.608, 15.238], [6.754, 8.496, 22.409], [5.005, 3.279, 24.373], [10.257, 5.77, 22.602], [5.004, 0.837, 24.419], [10.257, 8.499, 22.407], [6.757, 7.243, 23.995], [8.312, 0.565, 19.047], [7.134, 6.616, 17.547], [3.257, 8.494, 22.408], [8.518, 3.425, 17.259], [5.238, 6.778, 16.85], [3.595, 7.368, 15.714], [1.446, 4.864, 20.544], [1.506, 4.653, 22.903], [10.257, 7.241, 23.989], [1.507, 3.279, 24.375], [1.506, 0.837, 24.421], [10.328, 4.062, 12.194], [3.257, 7.242, 23.995], [3.256, 0.52, 22.603], [4.388, 5.208, 17.748], [3.258, 8.643, 20.33], [10.257, 1.986, 24.002], [6.756, 1.986, 24.001], [9.558, 7.123, 19.626], [4.777, 3.17, 17.484], [8.505, 3.279, 24.377], [7.314, 2.422, 13.778], [3.255, 3.244, 22.419], [5.161, 4.4, 20.635], [3.2, 9.895, 18.755], [5.005, 9.904, 22.888], [1.502, 6.092, 24.424], [6.756, 0.52, 22.606], [6.865, 3.255, 20.261], [5.235, -0.204, 18.744], [8.506, 0.837, 24.423], [4.704, 1.052, 14.986], [1.488, 9.523, 20.754], [8.349, 4.606, 20.764], [9.748, 9.63, 18.499], [1.505, 8.532, 24.361], [10.044, 5.168, 19.935], [8.506, 9.907, 22.889], [9.645, 4.766, 18.098], [6.067, 6.572, 14.969], [3.395, 4.847, 19.762], [3.256, 1.986, 23.998], [9.921, 7.129, 16.484], [7.115, 9.41, 18.613], [0.775, 7.478, 12.065], [4.745, 1.106, 17.159], [0.484, 7.865, 16.538], [10.505, 1.994, 16.005], [6.623, 3.586, 18.17], [4.855, 9.531, 13.188], [9.938, 6.364, 13.223], [1.252, 7.797, 17.539], [8.781, 0.236, 14.549], [3.31, 3.145, 18.771], [6.277, 4.275, 14.178], [0.786, 1.196, 15.475], [8.028, 0.962, 16.974], [8.31, 6.511, 14.926], [1.263, 10.124, 14.013], [2.913, 9.091, 16.807], [3.341, 6.862, 19.611], [10.458, 2.348, 17.198], [4.245, 7.528, 13.789]]}, "notes_on_the_results": {"known_limit": "Where our DFT code holds a lanthanide's 4f shell in the core, it uses pslibrary's PAW files with an added f projector. That projector was set by agreement with VASP, so a repeat in VASP isn't wholly independent. "}, "run_times": ["melt and quench of 2 cells with the learned potential PET-MAD, 64 runs (165 atoms): 2,733 to 6,020 s each on 4 vCPUs (AMD EPYC).", "r²SCAN relaxation in our DFT code, 126 runs (165 atoms): 150 to 1,183 s each on 16 vCPUs (AMD EPYC, Intel Xeon).", "HSE06 single point in our DFT code, 4 runs (165 atoms): 540 to 1,807 s each on 16 vCPUs (AMD EPYC, Intel Xeon)."]}